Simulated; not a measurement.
{"film": "amorphous InGaZnO₄", "defect": "one H in an oxygen vacancy", "method": "Plane-wave PAW DFT in VASP 6.6.1, with the potentials In_d, Ga_d_GW, Zn, O and H, at 450 eV, in a periodic amorphous cell of about 72 metal atoms, made self-consistent at the one k-point (¼, ¼, ¼). Each run begins with a rough one in PBEsol, which in a charged cell gives a BRMIX warning, as it starts from neutral atoms. Every run is a single point at a structure that r²SCAN relaxed in our DFT code, in a cell that a learned potential had quenched. A defect's structure is a minimum from a search about one site. It needn't be the lowest there, nor its charge the stable one. The cell has one defect for about 100 O, and a uniform background cancels any charge. Its O are matched to the perfect film's by the least movement, which also names any vacant site, and a distance from the defect is from the nearest of that site and its H. r²SCAN and LAK are meta-GGAs, and HSE06 is a screened hybrid. A quadrupole coupling, as NMR sees it, is C_Q = eQV_zz/h, where V_zz is the largest principal value in size of the electric field gradient at the nucleus, with the atoms at rest and no spin. η is that tensor's asymmetry, from 0 to 1, and near 1 the sign of C_Q means little. Q is 2.85783 for ²H, −25.58 for ¹⁷O, 772 for ¹¹⁵In, 107 for ⁷¹Ga and 122 for ⁶⁷Zn, in mb (Pyykkö, Mol. Phys. 116, 1328, 2018), the last good to 8%. The cores are frozen, so their polarisation is left out. The atoms described are any H, any hydroxyl's O, the nearest metal to any H on metal and, where electrons are trapped, the nearby metal or pair of metals whose spheres gain most s electrons in r²SCAN. Beside an H, those must also match the metals that hold the electrons in our DFT code. If that leaves no O or no metal, the most changed one is added, which is that within 4 Å whose 1s level the defect moves most, up or down. In, Ga and Zn count as bonded to O within 2.65, 2.35 and 2.5 Å, and to H within 2.45, 2.2 and 2.25, and H to O within 1.3.", "film's_making": "The film is modelled by 8 cubic, periodic and stoichiometric cells of 168 atoms, with no surface and no hydrogen of their own. A learned potential cooled each from a melt, at 10 K/ps from 1,900 to 700 K, at no pressure. r²SCAN relaxed the cells to zero pressure, though a cube keeps a shear stress of about 1 GPa, and aged them: it put a vacancy (neutral, and +2) or a proton at each O, or a hydride beside each metal atom, relaxed, undid that and relaxed again, and kept any form that was over 0.04 eV lower with no O–O or metal–metal bond. A wider search can still find lower ones. A sputtered or ALD film isn't made so, and its structure may differ.", "known_errors": "Against PySCF's r²SCAN with all electrons in 11 small molecules, the gradients at In, Ga and Zn were on average 10 to 12% too small with the usual potentials, and 2 to 4% with semicore ones, which free the next s and p shells. With either they were about 4% too small at O, and 3% too large at H. In four cells of amorphous InGaZnO₄, semicore potentials raised In's by 10%, Ga's by 9% and Zn's by 4%. No value here is corrected for that. In five defects' cells with the usual potentials, a cutoff of 600 eV or four k-points moved an element's in r²SCAN by under 1% on average. No larger cell was tried, and no second code has repeated a film.", "lab_check": "Against seven measured couplings of Zn, Ga and O in crystalline oxides and hydroxides, r²SCAN's median miss was 20%, which misses our bar of 15%, LAK's 20% and HSE06's 18%. r²SCAN's were 20 to 26% too small at three Ga, 43% at the one Zn, and up to 17% too large at three O. With semicore potentials, which we tried afterwards, its median miss was 18%. We found none at In or H, or in a film.", "series": "Quadrupole couplings: single H atoms in oxygen vacancies in amorphous InGaZnO₄", "cell": {"name": "cell 1, site 157, from a later search", "atoms_with_no_defect": "In24 Ga24 Zn24 O96", "side_Å": 12.93, "film's_density_g/cm³": 5.84}, "charge": "−1", "hydrogen_is": "H on metal", "metals_about_the_vacant_site_in_the_perfect_film": "GaZn2", "atoms_within_4_Å_of_the_defect_or_described_below,_by_their_numbers_in_this_cell,_xyz_in_Å": "the vacant site: -1.46 0.73 -1.51; H 167: 0.00 0.00 0.00; Zn 64: 0.09 0.04 -1.61; Zn 62: -1.63 2.23 -0.88; Ga 47: -1.98 1.11 -3.08; Zn 54: -0.27 1.02 1.70; O 148: -0.15 -0.89 2.30; Zn 58: -3.22 -0.06 0.38; O 138: -2.16 1.47 1.00; O 91: -4.09 0.09 -1.31; O 123: -2.28 -0.55 -3.85; O 146: 1.36 1.43 -2.05; O 124: 0.61 2.63 1.16; Zn 60: 1.78 2.35 -0.34; O 136: 2.58 -1.47 0.80; O 87: -0.88 2.12 -4.21; O 139: -3.43 3.11 -1.08; O 106: -0.40 3.69 -1.40; O 99: -2.55 -1.89 0.46; O 82: -0.07 -3.10 -0.86; Ga 44: 1.66 -1.37 2.41; Zn 67: 1.67 -2.76 -0.16; O 107: -3.74 1.78 -3.56; O 95: 0.58 -1.45 -2.86; Ga 26: -1.65 -1.94 2.04; Zn 48: 0.50 2.86 -3.04; Ga 34: -4.53 1.82 -1.91; In 5: -3.79 -1.51 -2.62; O 145: 3.50 1.22 -0.47; O 100: 2.52 0.19 2.85; Ga 38: -0.55 -2.90 -2.65; Zn 49: 3.14 0.62 -2.33", "about_this_form": ["In r²SCAN this form's highest filled level lies over the conduction edge or within 0.3 eV of it, so in a larger cell the band may take its electrons.", "Its H is bonded as at charge +1, and metals nearby trap the two further electrons. Except in Ga-rich films with no In, such forms nearly always lie over their site's form at +1 in HSE06, even with the Fermi level at the conduction edge."], "nuclei": [{"nucleus": "²H of atom 167", "is": "an H on metal", "neighbours_(and_how_many_O_each_metal_has)": "Zn at 1.61 Å (2 O), Zn at 2.00 Å (4 O); nearest O at 2.47 and 2.80 Å", "C_Q_MHz": {"r²SCAN": 0.067, "LAK": 0.069, "HSE06": 0.069}, "η": {"r²SCAN": 0.07, "LAK": 0.07, "HSE06": 0.07}}, {"nucleus": "¹⁷O of atom 95", "is": "the most changed O within 4 Å", "neighbours_(and_how_many_O_each_metal_has)": "Ga at 1.85 Å (4 O), Zn at 2.01 Å (2 O), In at 2.11 Å (5 O)", "from_the_defect_Å": 3.26, "in_the_perfect_film": "Ga at 1.90 Å (4 O), Zn at 1.93 Å (3 O), Zn at 2.14 Å (4 O), In at 2.19 Å (5 O)", "moved_from_there_Å": 0.35, "in_the_perfect_film_in_r²SCAN": {"C_Q_MHz": 2.37, "η": 0.29}, "C_Q_MHz": {"r²SCAN": 5.82, "LAK": 5.49, "HSE06": 6.0}, "η": {"r²SCAN": 0.24, "LAK": 0.23, "HSE06": 0.24}}, {"nucleus": "⁶⁷Zn of atom 64", "is": "the nearest metal to an H on metal", "neighbours": "O at 1.94 and 2.01 Å; H at 1.61 Å; nearest metal Ga at 2.76 Å", "from_the_defect_Å": 1.61, "in_the_perfect_film": "O at 1.89, 1.89 and 1.93 Å; nearest metal Ga at 2.88 Å", "moved_from_there_Å": 0.43, "in_the_perfect_film_in_r²SCAN": {"C_Q_MHz": 50.4, "η": 0.14}, "C_Q_MHz": {"r²SCAN": 23.2, "LAK": 23.1, "HSE06": 23.4}, "η": {"r²SCAN": 0.79, "LAK": 0.8, "HSE06": 0.81}}, {"nucleus": "⁷¹Ga of atom 47", "is": "a metal with a share of the trapped electrons", "neighbours": "O at 1.85, 1.88 and 1.95 Å; nearest metal Zn at 2.50 Å", "from_the_defect_Å": 1.69, "in_the_perfect_film": "O at 1.83, 1.83, 1.85 and 1.86 Å; nearest metal Ga at 2.83 Å", "moved_from_there_Å": 0.22, "s_electrons_gained_in_r²SCAN": 0.1, "in_the_perfect_film_in_r²SCAN": {"C_Q_MHz": 8.4, "η": 0.82}, "C_Q_MHz": {"r²SCAN": -20.9, "LAK": -22.1, "HSE06": -22.1}, "η": {"r²SCAN": 0.59, "LAK": 0.58, "HSE06": 0.6}}, {"nucleus": "⁶⁷Zn of atom 62", "is": "a metal with a share of the trapped electrons", "neighbours": "O at 1.98, 2.01 and 2.10 Å; nearest metal Ga at 2.50 Å", "from_the_defect_Å": 1.64, "in_the_perfect_film": "O at 1.94, 2.00, 2.05, 2.06 and 2.33 Å; nearest metal Zn at 2.98 Å", "moved_from_there_Å": 0.46, "s_electrons_gained_in_r²SCAN": 0.07, "in_the_perfect_film_in_r²SCAN": {"C_Q_MHz": -18.0, "η": 0.34}, "C_Q_MHz": {"r²SCAN": 10.2, "LAK": 11.0, "HSE06": 10.9}, "η": {"r²SCAN": 0.76, "LAK": 0.6, "HSE06": 0.6}}], "other_atoms_within_4_Å": {"columns": "the atom (and its neighbours), its distance from the defect in Å, C_Q in MHz in the perfect film in r²SCAN, the same here in r²SCAN, LAK and HSE06, and η here in r²SCAN", "rows": ["Zn 54 (4 O and 1 H, was 4 O) 2.00 -17.5 -24.4 -24.8 -25.3 0.50", "O 148 (InGa2Zn, was Ga2Zn) 2.47 5.11 4.38 4.21 4.49 0.58", "Zn 58 (4 O) 2.71 16.6 12.7 13.0 13.0 0.32", "O 138 (InZn3) 2.71 -2.14 1.93 1.78 -2.09 0.97", "O 91 (InGaZn) 2.72 4.29 4.35 4.10 4.52 0.61", "O 123 (InGaZn) 2.79 2.78 3.93 3.71 4.00 0.36", "O 146 (Zn4) 2.85 -2.39 -1.41 -1.36 -1.44 0.67", "O 124 (InZn2, was InZn3) 2.93 3.74 5.30 4.95 5.51 0.64", "Zn 60 (4 O) 2.97 24.0 22.2 22.5 22.6 0.80", "O 136 (InGaZn) 3.07 4.85 5.19 4.83 5.40 0.51", "O 87 (Ga2Zn) 3.09 4.93 4.37 3.92 4.57 0.86", "O 139 (Ga2Zn) 3.12 5.28 4.52 4.25 4.64 0.55", "O 106 (GaZn2) 3.14 4.79 4.10 3.86 4.22 0.72", "O 99 (Ga2Zn) 3.20 4.97 5.10 4.82 5.23 0.55", "O 82 (InGaZn) 3.22 4.30 4.36 4.03 4.57 0.43", "Ga 44 (4 O, was 5 O) 3.23 -8.8 -12.5 -12.5 -12.9 0.71", "Zn 67 (4 O) 3.23 -27.5 -29.7 -29.9 -31.3 0.97", "O 107 (Ga2Zn) 3.25 5.23 4.76 4.50 4.91 0.19", "Ga 26 (4 O) 3.27 -7.4 15.7 15.5 16.3 0.41", "Zn 48 (4 O) 3.27 -12.3 12.1 12.4 12.6 0.92", "Ga 34 (4 O) 3.28 -21.4 -22.3 -22.3 -23.3 0.71", "In 5 (5 O) 3.42 -164 -158 -157 -164 0.64", "O 145 (In2Zn2) 3.74 -2.95 -3.10 -3.05 -3.23 0.10", "O 100 (In2Ga) 3.81 4.11 4.83 4.48 5.11 0.50", "Ga 38 (4 O) 3.91 -15.9 -21.3 -21.4 -22.2 0.14", "Zn 49 (4 O) 3.96 29.9 29.2 29.8 29.5 0.31"]}, "run_times": ["r²SCAN ground state, with core levels and field gradients, in VASP, 2 runs (168 atoms): 551 to 577 s each on 16 vCPUs (AMD EPYC).", "LAK ground state, with core levels and field gradients, in VASP (168 atoms): 694 s on 16 vCPUs (Intel Xeon).", "HSE06 ground state, with core levels and field gradients, in VASP (168 atoms): 2,312 s on 16 vCPUs (AMD EPYC)."]}